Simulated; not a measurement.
{"guest": "Ir", "face": "ZrSi₂(021)", "about": "Ir in place of Zr, from the face inwards. That bears on whether it gathers at the face of a growing film of ZrSi2, or is buried in it. The face was cut from the crystal with a = 3.70, b = 14.79, c = 3.67 Å, with Si outermost.", "method": "Plane-wave PAW DFT in VASP 6.6.1, with its usual datasets at 450 eV. rev-vdW-DF2 made the structures, from the proposals of the learned potential PET-MAD. RPBE, BEEF-vdW and r²SCAN+rVV10 are single points on those, with all lengths scaled to each one's own lattice. The face is an ideal one, in a small cell with no other defect, and energies are electronic unless they say otherwise. The slab is Zr16Si32, 12.2 Å thick with its lowest 16 atoms held, in a cell of 0.61 nm² by 25.7 Å. Its k-mesh is 3×3 for structures and 4×5 shifted for energies, which are extrapolated from a Gaussian smearing of 0.2 eV, and have a dipole correction. The slab's runs have no spin, and each state was tested for a magnet from one start in rev-vdW-DF2. Against rev-vdW-DF2's, lengths are +0.7% in RPBE, +0.0% in BEEF-vdW, -0.2% in r²SCAN+rVV10. The guest is counted from solid Ir, and the atom that it replaces from solid Zr, which needn't be in equilibrium with this compound.", "search": "One Zr atom was replaced in each of 3 of its planes. At each site, PET-MAD relaxed 32 starts up to 1.5 Å off the site, and DFT the lowest one or two that stayed within 2.4 Å of it and left the other atoms on theirs. Any structure in which whole planes of the film had slid was set aside, even if lower, since these values are for the unfaulted film. The guest may be lower between the atoms, on top of the face, or where a neighbour has filled the site, none of which is sought here, and nor is any barrier.", "known_errors": ["Our check against measurements, mostly quoted ones, had only lone atoms in pure metals, with no halogen and only two on a lattice site. It added the interstitials' zero-point energies. For the deepest H's energy against the enthalpy of solution in the bulk, in 14 cases (H), rev-vdW-DF2 was off by a mean 0.11 eV (24% of their mean size), and by 21% in the changes between them, which met our mark. The first figure is 42% in RPBE, 52% in BEEF-vdW and 23% in r²SCAN+rVV10. For the face's state against the deepest, beside the enthalpy of segregation, in 15 cases (C, S, Si and H), rev-vdW-DF2 was off by a mean 0.29 eV (23% of their mean size), and by 56% in the changes between them, which missed our mark. The first figure is 25% in RPBE, 25% in BEEF-vdW and 30% in r²SCAN+rVV10. Those on a lattice site were off by 0.70 eV (50%) and 0.75 eV (79%), against measurements that we had marked beforehand as weak.", "In random samples, the differences between a case's states and tops moved by a mean 0.01 eV (1% of their mean size) and at most 0.10 eV, in 174 cases, with two more k-points each way in rev-vdW-DF2. Lone atoms' formation energies then moved by a mean 0.01 eV (1% of their mean size) and at most 0.14 eV, in 171 cases. The Bader charges' grid wasn't tested.", "Our DFT code, a second code with its own datasets, differed on the energies between states and tops by a mean 0.02 eV (1% of their mean size) and at most 0.14 eV, in 122 cases, and in r²SCAN+rVV10 by a mean 0.02 eV (1% of their mean size) and at most 0.15 eV, in 122 cases. It didn't repeat the formation energies.", "On lattice sites, a larger slab moved those differences in rev-vdW-DF2 by a mean 0.11 eV (13% of their mean size) and at most 0.53 eV, in 18 cases, and the formation energies by a mean 0.09 eV (5% of their mean size) and at most 0.59 eV, in 20 cases.", "Between the atoms, a larger slab moved those differences in rev-vdW-DF2 by a mean 0.08 eV (4% of their mean size) and at most 0.37 eV, in 9 cases, and the formation energies by a mean 0.05 eV (4% of their mean size) and at most 0.20 eV, in 9 cases.", "With three times the starts, on the same potential, 1 of 119 states and 1 of 15 tops were new or over 0.05 eV lower."], "sites": [{"site_under_the_outermost_atoms_Å": 1.1, "the_guest_lies": "in the site", "formation_energy_eV": {"rev-vdW-DF2": 1.23, "RPBE": 1.04, "BEEF-vdW": 1.09, "r²SCAN+rVV10": 1.21, "range": "0.19 eV, 17% of their mean size", "signs": "agree"}, "energy_over_that_at_4.6_Å_eV": {"rev-vdW-DF2": -1.61, "RPBE": -1.59, "BEEF-vdW": -1.63, "r²SCAN+rVV10": -1.77, "range": "0.18 eV, 11% of their mean size", "signs": "agree"}, "in_rev-vdW-DF2": {"move_off_the_site_Å": 0.57, "height_over_the_clean_face's_outermost_atoms_Å": -1.54, "nearest_neighbours_Å": {"Si": [2.4, 2.51, 2.53, 2.54, 2.63, 2.65, 2.7, 2.71]}, "bader_charge_e": -1.26, "largest_move_of_a_film_atom_Å": 0.66, "it_and_its_neighbours_Å": "Ir 0.00 0.00 -1.54; Si -0.78 -0.15 -3.81; Si -2.25 -0.49 -0.55; Si -1.19 -2.18 -2.00; Si -1.97 1.53 -1.99; Si 2.17 -1.28 -2.28; Si 1.40 2.13 -2.27; Si 1.99 -0.89 0.05; Si 1.38 1.71 0.05"}}, {"site_under_the_outermost_atoms_Å": 4.3, "the_guest_lies": "in the site", "formation_energy_eV": {"rev-vdW-DF2": 2.95, "RPBE": 2.75, "BEEF-vdW": 2.86, "r²SCAN+rVV10": 3.1, "range": "0.35 eV, 12% of their mean size", "signs": "agree"}, "energy_over_that_at_4.6_Å_eV": {"rev-vdW-DF2": 0.11, "RPBE": 0.13, "BEEF-vdW": 0.14, "r²SCAN+rVV10": 0.12, "range": "0.03 eV, 24% of their mean size", "signs": "agree"}, "in_rev-vdW-DF2": {"move_off_the_site_Å": 0.6, "height_over_the_clean_face's_outermost_atoms_Å": -4.56, "nearest_neighbours_Å": {"Si": [2.45, 2.45, 2.52, 2.52, 2.63, 2.74, 2.76, 2.89]}, "bader_charge_e": -1.27, "largest_move_of_a_film_atom_Å": 0.28, "it_and_its_neighbours_Å": "Ir 0.00 0.00 -4.56; Si -2.25 -0.42 -3.66; Si -1.03 -2.08 -5.36; Si -1.77 1.62 -5.32; Si -0.60 -0.03 -7.00; Si 0.92 -1.42 -2.55; Si 2.33 -1.11 -5.49; Si 0.15 1.89 -2.56; Si 1.58 2.23 -5.50"}}, {"site_under_the_outermost_atoms_Å": 4.6, "the_guest_lies": "in the site", "formation_energy_eV": {"rev-vdW-DF2": 2.84, "RPBE": 2.62, "BEEF-vdW": 2.72, "r²SCAN+rVV10": 2.99, "range": "0.37 eV, 13% of their mean size", "signs": "agree"}, "in_rev-vdW-DF2": {"move_off_the_site_Å": 0.61, "height_over_the_clean_face's_outermost_atoms_Å": -4.69, "nearest_neighbours_Å": {"Si": [2.42, 2.42, 2.47, 2.62, 2.66, 2.72, 2.76]}, "bader_charge_e": -1.29, "largest_move_of_a_film_atom_Å": 0.22, "it_and_its_neighbours_Å": "Ir 0.00 0.00 -4.69; Si 1.04 1.94 -3.68; Si 2.31 0.23 -5.37; Si -0.76 1.38 -6.59; Si 1.70 -1.78 -3.78; Si 0.50 -0.19 -2.08; Si -2.15 0.89 -3.29; Si 0.05 -2.09 -6.50"}}], "run_times": ["rev-vdW-DF2 single points on a crystal at several volumes in VASP, 3 runs (1 to 6 atoms): 289 to 877 s each on 16 vCPUs (AMD EPYC, Intel Xeon).", "RPBE single points on a crystal at several volumes in VASP, 3 runs (1 to 6 atoms): 35 to 248 s each on 16 vCPUs (AMD EPYC, Intel Xeon).", "BEEF-vdW single points on a crystal at several volumes in VASP, 3 runs (1 to 6 atoms): 226 to 932 s each on 16 vCPUs (Intel Xeon).", "r²SCAN+rVV10 single points on a crystal at several volumes in VASP, 3 runs (1 to 6 atoms): 80 to 2,069 s each on 16 vCPUs (AMD EPYC).", "a search with the learned potential PET-MAD, 4 runs (48 atoms): 30 to 48 s each on 16 vCPUs (AMD EPYC, Intel Xeon).", "rev-vdW-DF2 relaxation of a slab in VASP, with the learned potential PET-MAD choosing the steps, 7 runs (48 atoms): 374 to 1,519 s each on 16 vCPUs (AMD EPYC, Intel Xeon).", "rev-vdW-DF2 single point on a slab in VASP, with Bader's charges by critic2, 4 runs (48 atoms): 372 to 460 s each on 16 vCPUs (Intel Xeon).", "RPBE, BEEF-vdW and r²SCAN+rVV10 single points on a slab in VASP, 4 runs (48 atoms): 1,363 to 1,879 s each on 16 vCPUs (AMD EPYC, Intel Xeon).", "rev-vdW-DF2 test for spin in VASP, 4 runs (48 atoms): 871 to 1,488 s each on 16 vCPUs (AMD EPYC)."]}